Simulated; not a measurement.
{"material": "amorphous SiO₂/largely crystalline HfO₂ with an oxide layer of 75% In and 25% V", "family": "dipole layers between amorphous silica and largely crystalline hafnia", "design": {"dopant": "In", "codopant": "V", "share": 25}, "added_cations_1e14_per_cm2": {"In": 5.44, "V": 1.81}, "method": "Learned potentials made this structure. NEP89 quenched the two films, and PET-MAD relaxed them, and then, with every mass set to 25 u, melted the middle of the stack at 5000 K, held it at 3200 K for 4.5 ps, cooled it to 1400 K in 9 ps and then to 100 K, and relaxed it. r²SCAN at 500 eV (PAW, Γ point, dipole correction) then relaxed it for up to 12 steps, towards 0.12 eV/Å. Atoms tagged 0 stayed where the potentials put them, and those tagged 2 moved as one body. The undoped stacks' and crystalline oxides' values were calculated beforehand in the DFT code, with the same PAW files. A threshold shift is the vacuum step of a blank, which is the same stack with a layer of HfO₂, less this stack's.", "check_against_measurements": "This method missed its check: for six elements, differences between mean shifts were 0.32 V off, where 0.25 was allowed and predicting no change gives 0.44. That supports a large change's direction, and not its size. The other quantities are unchecked. No measured shift was compared for In. No measured shift was compared for V.", "limits": "There is no silicon channel, gate metal or fixed charge, and the layer was put at the interface by hand. The potentials have no explicit long-range electrostatics. PET-MAD's energies favour large dipoles more than r²SCAN's do, so it probably exaggerates differences between layers. The slab's free faces can set its gap. The melt's height is fixed by an assumed volume for each oxide, which the added thickness mostly repeats.", "note": "This is one small glass. Its step scatters from glass to glass by 0.6 to 1.2 V, depending on the layer, so only the mean of many is a prediction. A state's shares are as the DFT code divides it among the atoms, and another division would give other shares.", "zero_of_the_shifts": "The blank only adds HfO₂ to HfO₂, which should shift nothing, yet its vacuum step lies 0.26 ± 0.05 V from that of the stack with no layer, for an unknown cause. So the zero of these shifts is unsure by about that much, and those from the blank were mostly more negative than the measured ones. This layer's mean shift is negative from the blank and positive from the stack with no layer, so the calculation doesn't show which way it moves a threshold.", "threshold_shift_of_all_cells_V": {"mean": -0.093, "standard_error": 0.066, "cells": 123, "mean_from_the_stack_with_no_layer": 0.174}, "r2SCAN": {"vacuum_step_hafnia_less_silica_eV": -2.268, "slab_gap_eV": 1.469, "highest_filled_state_shares": {"O": 0.95, "Si": 0.02, "Hf": 0.01, "In": 0.02, "V": 0.0}, "lowest_empty_state_shares": {"O": 0.23, "Si": 0.0, "Hf": 0.03, "In": 0.0, "V": 0.74}, "threshold_shift_V": 0.438, "largest_force_left_eV_per_angstrom": 0.092, "dopants": {"In": {"effective_coordination_number": 5.21, "oxygen_bond_angstrom": 2.167, "share_of_its_oxygens_on_Si": 0.26, "share_of_its_oxygens_on_Hf": 0.78}, "V": {"effective_coordination_number": 4.02, "oxygen_bond_angstrom": 1.738, "share_of_its_oxygens_on_Si": 0.0, "share_of_its_oxygens_on_Hf": 0.78}}, "Si_O_Si_bridges": 44, "oxygens_on_one_Si": 8, "O_O_bonds": 0}, "structure_from_the_learned_potentials": {"cell_angstrom": [10.5, 10.5, 29.0], "elements": "O O Si O O Si O O O O Si Si O Si O O Si Si Si O Si O O O Si Si O O O O Si Si O O O O Si O O O O O Si O Si Si O Si O O O O Si O O O O O O O O Si O Si Si Si O O Si O O O O O Hf O O O O O O Hf Hf Hf Hf O Hf Hf O O O O O O O Hf O Hf O O O O O O Hf O Hf Hf O O Hf O Hf O O O O O Hf Hf Hf O O Hf O O O Hf O O O Hf Hf O O Hf O O O O Hf Hf O O In V In In In O O V O O O In In O O O O O O O O O", "tags": "1001110011011110011100101001010001101000000101000011000101100111111101012112212121111221111122222121122112221122212211111111222211122122121122221111111111111111111111", "positions_angstrom": [[8.17, 6.123, 12.927], [4.109, 6.675, 7.241], [1.584, 4.051, 7.764], [6.463, 9.923, 12.116], [6.647, 5.195, 11.045], [2.793, 3.431, 10.367], [2.352, 7.379, 5.488], [8.678, 5.124, 7.381], [5.007, 0.394, 10.263], [8.767, 3.434, 9.46], [1.629, 8.667, 6.208], [7.392, 4.781, 12.428], [2.026, 7.694, 10.417], [1.656, 8.903, 9.397], [4.467, 6.652, 10.587], [1.655, 8.47, 7.834], [7.398, 9.168, 8.297], [9.26, 6.762, 13.936], [7.678, 10.41, 11.166], [1.848, 8.037, 14.667], [3.836, 0.393, 6.066], [2.869, 3.189, 7.296], [9.508, 8.381, 13.904], [0.127, 3.354, 7.6], [1.726, 6.542, 13.916], [7.943, 5.652, 6.017], [7.91, 9.407, 5.197], [0.368, 9.76, 9.916], [6.96, 10.434, 7.377], [9.204, 2.333, 16.572], [5.672, 6.67, 7.661], [6.789, 10.482, 5.756], [5.194, 10.15, 5.516], [2.894, 9.869, 9.557], [2.774, 6.634, 12.671], [5.534, 3.272, 6.422], [10.492, 0.161, 11.236], [0.074, 8.82, 5.72], [6.182, 8.06, 8.356], [6.534, 6.389, 6.329], [7.602, 4.289, 5.145], [2.514, 9.981, 5.814], [3.943, 3.288, 6.066], [1.1, 0.039, 12.424], [9.007, 8.393, 5.923], [3.328, 7.482, 11.392], [3.984, 0.674, 7.671], [2.973, 6.073, 6.235], [8.116, 2.613, 7.048], [3.692, 1.853, 5.312], [10.192, 1.737, 10.894], [1.834, 4.28, 9.36], [9.042, 3.619, 7.896], [3.614, 4.779, 5.412], [7.008, 1.477, 5.112], [4.307, 4.063, 10.356], [8.846, 6.849, 5.37], [2.145, 3.268, 11.809], [8.544, 3.66, 12.045], [8.65, 8.45, 7.521], [5.913, 5.393, 8.629], [3.757, 0.659, 9.255], [7.594, 1.51, 10.896], [8.799, 2.611, 10.849], [4.908, 10.255, 11.78], [5.316, 5.313, 10.175], [8.767, 6.505, 15.466], [4.391, 0.926, 12.813], [7.038, 2.917, 5.882], [7.712, 9.604, 9.774], [1.665, 5.462, 6.986], [3.996, 8.906, 11.89], [0.503, 5.997, 23.882], [2.044, 0.511, 14.829], [2.831, 4.168, 19.817], [8.143, 7.738, 21.873], [5.423, 0.743, 22.068], [0.222, 6.174, 13.481], [8.188, 2.486, 23.828], [4.071, 9.472, 20.168], [0.498, 2.497, 23.887], [3.004, 0.973, 16.501], [0.148, 9.435, 18.469], [7.869, 7.797, 19.717], [5.297, 9.566, 18.418], [0.496, 9.5, 23.888], [6.896, 4.238, 23.455], [2.797, 7.707, 19.774], [9.314, 9.375, 20.208], [4.579, 2.332, 16.274], [6.784, 8.052, 17.811], [6.805, 6.085, 19.803], [8.144, 4.236, 21.87], [8.188, 9.483, 23.834], [5.423, 4.243, 22.065], [1.646, 7.748, 23.459], [0.173, 0.745, 22.071], [0.095, 2.36, 18.025], [2.893, 7.754, 21.872], [1.835, 2.849, 16.77], [4.013, 0.833, 18.391], [8.143, 0.735, 21.875], [5.423, 7.746, 22.067], [9.318, 2.821, 19.733], [3.23, 4.142, 16.011], [0.171, 7.748, 22.072], [4.308, 2.494, 22.354], [6.894, 7.738, 23.458], [1.428, 7.545, 18.138], [7.846, 10.213, 16.006], [1.644, 0.748, 23.462], [8.193, 5.982, 23.828], [9.559, 2.492, 22.356], [3.996, 2.533, 20.283], [5.747, 2.491, 23.882], [2.939, 9.499, 23.832], [6.694, 4.196, 18.038], [9.508, 0.625, 18.478], [7.771, 4.166, 19.761], [0.432, 9.684, 14.468], [7.883, 0.724, 19.703], [9.419, 7.639, 18.29], [3.873, 4.212, 18.119], [2.621, 0.804, 19.802], [2.894, 4.246, 21.869], [2.944, 5.998, 23.823], [2.941, 2.501, 23.831], [9.561, 5.992, 22.356], [1.466, 0.592, 17.926], [4.398, 5.951, 16.272], [3.953, 5.964, 20.249], [9.557, 9.495, 22.36], [6.892, 0.738, 23.459], [6.564, 0.69, 18.159], [5.75, 5.992, 23.879], [4.311, 5.995, 22.35], [6.747, 9.471, 19.974], [0.173, 4.243, 22.071], [9.362, 5.947, 20.127], [4.168, 7.712, 18.302], [1.648, 4.245, 23.457], [4.306, 9.495, 22.358], [5.746, 9.491, 23.886], [2.894, 0.752, 21.876], [3.2, 7.67, 16.301], [8.467, 1.193, 15.436], [2.364, 1.698, 13.058], [5.377, 2.542, 14.013], [5.46, 5.949, 18.106], [3.404, 3.151, 14.266], [1.514, 2.582, 19.628], [0.125, 6.172, 18.822], [9.735, 0.82, 14.366], [1.455, 5.866, 19.923], [10.447, 9.321, 16.404], [8.432, 8.277, 16.345], [5.432, 2.516, 18.277], [3.967, 9.617, 16.564], [0.024, 4.772, 17.975], [2.947, 1.938, 9.743], [6.277, 4.259, 13.44], [7.207, 1.876, 14.582], [6.781, 2.461, 20.079], [2.13, 5.556, 15.124], [1.573, 9.478, 19.922], [9.104, 10.076, 11.83]]}, "structure_after_r2SCAN": {"cell_angstrom": [10.5, 10.5, 29.0], "elements": "O O Si O O Si O O O O Si Si O Si O O Si Si Si O Si O O O Si Si O O O O Si Si O O O O Si O O O O O Si O Si Si O Si O O O O Si O O O O O O O O Si O Si Si Si O O Si O O O O O Hf O O O O O O Hf Hf Hf Hf O Hf Hf O O O O O O O Hf O Hf O O O O O O Hf O Hf Hf O O Hf O Hf O O O O O Hf Hf Hf O O Hf O O O Hf O O O Hf Hf O O Hf O O O O Hf Hf O O In V In In In O O V O O O In In O O O O O O O O O", "tags": "1001110011011110011100101001010001101000000101000011000101100111111101012112212121111221111122222121122112221122212211111111222211122122121122221111111111111111111111", "positions_angstrom": [[8.406, 6.087, 12.831], [4.109, 6.675, 7.241], [1.584, 4.051, 7.764], [6.551, 9.848, 12.091], [6.757, 5.115, 11.044], [2.844, 3.469, 10.378], [2.352, 7.379, 5.488], [8.678, 5.124, 7.381], [5.086, 0.287, 10.19], [8.783, 3.392, 9.454], [1.629, 8.667, 6.208], [7.586, 4.747, 12.393], [2.176, 7.655, 10.371], [1.7, 8.868, 9.395], [4.678, 6.721, 10.571], [1.655, 8.47, 7.834], [7.398, 9.168, 8.297], [9.518, 6.668, 13.846], [7.769, 10.369, 11.169], [2.131, 7.97, 14.557], [3.836, 0.393, 6.066], [2.869, 3.189, 7.296], [9.801, 8.291, 13.836], [0.127, 3.354, 7.6], [1.976, 6.458, 13.85], [7.943, 5.652, 6.017], [7.91, 9.407, 5.197], [0.361, 9.614, 9.941], [6.96, 10.434, 7.377], [9.538, 2.286, 16.504], [5.672, 6.67, 7.661], [6.789, 10.482, 5.756], [5.194, 10.15, 5.516], [2.839, 9.948, 9.593], [2.986, 6.53, 12.585], [5.534, 3.272, 6.422], [10.566, 0.093, 11.213], [0.074, 8.82, 5.72], [6.182, 8.06, 8.356], [6.534, 6.389, 6.329], [7.602, 4.289, 5.145], [2.514, 9.981, 5.814], [3.943, 3.288, 6.066], [1.244, 0.002, 12.341], [9.007, 8.393, 5.923], [3.474, 7.464, 11.344], [3.984, 0.674, 7.671], [2.973, 6.073, 6.235], [8.116, 2.613, 7.048], [3.692, 1.853, 5.312], [10.267, 1.653, 10.809], [1.866, 4.275, 9.357], [9.042, 3.619, 7.896], [3.614, 4.779, 5.412], [7.008, 1.477, 5.112], [4.332, 4.146, 10.435], [8.846, 6.849, 5.37], [2.151, 3.279, 11.803], [8.722, 3.615, 12.02], [8.65, 8.45, 7.521], [5.913, 5.393, 8.629], [3.802, 0.654, 9.254], [7.667, 1.478, 10.946], [8.893, 2.554, 10.822], [5.011, 10.204, 11.724], [5.416, 5.317, 10.193], [9.037, 6.402, 15.374], [4.547, 0.915, 12.728], [7.038, 2.917, 5.882], [7.794, 9.602, 9.761], [1.665, 5.462, 6.986], [4.061, 8.895, 11.896], [0.998, 5.93, 23.734], [2.35, 0.438, 14.715], [3.273, 4.1, 19.675], [8.638, 7.672, 21.725], [5.917, 0.676, 21.92], [0.478, 6.061, 13.427], [8.682, 2.42, 23.679], [4.55, 9.412, 20.028], [0.992, 2.43, 23.739], [3.388, 0.888, 16.342], [0.588, 9.37, 18.335], [8.331, 7.722, 19.583], [5.741, 9.502, 18.282], [0.99, 9.433, 23.74], [7.39, 4.171, 23.306], [3.257, 7.638, 19.631], [9.788, 9.28, 20.067], [4.951, 2.264, 16.108], [7.203, 7.97, 17.694], [7.283, 6.018, 19.677], [8.638, 4.169, 21.721], [8.682, 9.417, 23.685], [5.917, 4.176, 21.916], [2.14, 7.682, 23.311], [0.667, 0.678, 21.923], [0.515, 2.304, 17.875], [3.388, 7.687, 21.724], [2.215, 2.782, 16.635], [4.43, 0.762, 18.227], [8.638, 0.668, 21.727], [5.917, 7.679, 21.918], [9.794, 2.804, 19.589], [3.59, 4.09, 15.874], [0.665, 7.681, 21.924], [4.802, 2.427, 22.206], [7.388, 7.672, 23.309], [1.872, 7.484, 17.986], [8.213, 10.159, 15.95], [2.138, 0.681, 23.314], [8.687, 5.916, 23.68], [10.053, 2.426, 22.208], [4.473, 2.471, 20.124], [6.241, 2.424, 23.734], [3.433, 9.432, 23.684], [7.092, 4.135, 17.926], [9.956, 0.572, 18.388], [8.222, 4.103, 19.627], [0.743, 9.617, 14.345], [8.316, 0.669, 19.572], [9.859, 7.544, 18.142], [4.266, 4.141, 17.96], [3.065, 0.74, 19.655], [3.389, 4.179, 21.72], [3.438, 5.931, 23.675], [3.436, 2.434, 23.682], [10.055, 5.925, 22.207], [1.886, 0.518, 17.785], [4.772, 5.901, 16.136], [4.44, 5.893, 20.095], [10.051, 9.428, 22.211], [7.387, 0.671, 23.311], [6.976, 0.658, 18.049], [6.245, 5.925, 23.73], [4.805, 5.928, 22.202], [7.211, 9.408, 19.823], [0.667, 4.176, 21.922], [9.85, 5.886, 19.995], [4.608, 7.664, 18.161], [2.143, 4.179, 23.309], [4.801, 9.428, 22.209], [6.24, 9.424, 23.737], [3.388, 0.685, 21.727], [3.559, 7.602, 16.157], [8.782, 1.15, 15.363], [2.538, 1.7, 12.981], [5.667, 2.45, 13.894], [5.894, 5.903, 17.948], [3.693, 3.131, 14.135], [1.976, 2.511, 19.484], [0.578, 6.12, 18.673], [10.057, 0.769, 14.313], [1.932, 5.811, 19.771], [10.808, 9.264, 16.295], [8.819, 8.213, 16.211], [5.836, 2.463, 18.124], [4.339, 9.542, 16.403], [0.473, 4.731, 17.818], [3.11, 1.981, 9.788], [6.538, 4.227, 13.479], [7.507, 1.766, 14.476], [7.255, 2.404, 19.963], [2.431, 5.52, 15.082], [2.047, 9.407, 19.775], [9.183, 10.049, 11.867]]}, "run_times": ["melt and quench of 2 cells with the learned potential PET-MAD, 64 runs (166 atoms): 2,128 to 5,548 s each on 4 vCPUs (AMD EPYC, Intel Xeon).", "r²SCAN relaxation, 127 runs (166 atoms): 118 to 1,987 s each on 16 vCPUs (AMD EPYC, Intel Xeon).", "HSE06 single point, 4 runs (166 atoms): 522 to 996 s each on 16 vCPUs (AMD EPYC, Intel Xeon)."]}